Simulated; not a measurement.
{"formula": "Li2Mg3TiO6", "space_group": "C2/m", "property": "refractive index and optical absorption", "method": {"name": "r²SCAN by independent particles, moved to HSE06's gap, without excitons, local fields, phonons or spin–orbit coupling", "program": "dft", "known_error": "In our tests on 54 crystals with direct gaps over 1.2 eV, it missed the refractive index measured below the gap by 3% on average, while Abbe numbers were about a quarter too high, and absorption near the edge was often only half the measured."}, "notes": ["The onsets share the error of HSE06's gap. In our tests on 35 oxides of early transition metals to which it gave over 4 eV, HSE06's gap was always wider than the measured one, mostly an edge of absorption, by 1.0 eV on average.", "Coordinates of k are in the reciprocal axes of the conventional cell.", "The remaining notes are on the crystal's structure and ground state.", "In a wide-gap oxide of Ti, V, Nb, Ta, Mo or W, the gap in r²SCAN is typically 0 to 15% below the measured edge of absorption, by our tests."], "values": {"refractive_index_at_long_wavelengths": 1.89, "electronic_permittivity": 3.59, "refractive_index_at_589_nm": 1.93, "refractive_index_at_589_nm_by_polarisation": {"along b": 1.9, "nearly perpendicular to the bc plane": 1.93, "at 5° from c": 1.97}, "birefringence_at_long_wavelengths": 0.062, "birefringence_at_589_nm": 0.07, "abbe_number": 31, "onset_of_direct_absorption_at_1_per_μm_eV": 4.98, "onset_above_band_gap_eV": 0.23, "onset_of_direct_absorption_at_10_per_μm_eV": 5.26, "direct_absorption_at_589_nm_per_μm": 0, "efficiency_of_an_ideal_solar_cell_0.5_μm_thick_by_direct_absorption_percent": 0.0}, "structure": {"cell": {"a": 5.117, "b": 8.833, "c": 5.055, "beta": 109.91}, "sites": [["Li", "4g", 0, 0.1644, 0], ["Mg", "2c", 0, 0, 0.5], ["Mg", "4h", 0, 0.328, 0.5], ["Ti", "2b", 0, 0.5, 0], ["O", "4i", 0.2694, 0, 0.2416], ["O", "8j", 0.2407, 0.3427, 0.2519]], "relaxed_in": "r²SCAN", "starting_structure": "a calculated one from the Alexandria database"}, "ground_state": {"method": "r²SCAN", "program": "dft", "energy_above_hull_meV_per_atom": 21, "magnetic_order": "none"}, "notes_on_the_results": {"notes": ["Every transition is moved up by 1.25 eV, which makes the least direct gap 4.88 eV, as in HSE06. The band gap in HSE06 is 4.75 eV, and without phonons nothing is absorbed between the two.", "The transition across r²SCAN's least direct gap, at the zone-boundary point k = (0, 1, 0), is weak: its Kane energy 2|p|²/m is 0.20 eV, as a mean over polarisations. The first transition at that point whose mean Kane energy is 1 eV or more lies 1.21 eV higher.", "Some polarisation reaches 1 per μm at 4.90 eV, and at 5.19 eV all of them do, a spread of 0.29 eV. The first polarisation lies at 49° from a and the last at 34° from c, 85° apart.", "Up to 12 eV, the mean ε₂, smoothed by 0.1 eV, has peaks of 5.0 at 6.2 eV, 5.5 at 8.5 eV and 2.5 at 11.5 eV."]}, "run_times": {"this_property": ["HSE06 single point with band energies (12 atoms, 60 k-points, bands at 5 k-points): 13 s on 16 vCPUs (Intel Xeon).", "r²SCAN single point with independent-particle optics (12 atoms, 180 k-points, 75 bands, k·p interpolation between the k-points): 57 s on 4 vCPUs (Intel Xeon).", "r²SCAN single point with independent-particle optics (12 atoms, 180 k-points, 1 k-point for the optics, 24 empty bands): 15 s on 4 vCPUs (Intel Xeon).", "Together these used 8.3 vCPU-minutes."]}}